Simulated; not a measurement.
{"formula": "UOTe", "space_group": "P4/nmm", "property": "plasma frequency and Fermi velocity", "method": {"name": "r²SCAN", "program": "The DFT code and BoltzTraP2 26.3.1", "known_error": "In our tests on 28 metals, its plasma frequencies missed the measured ones by 13% in the median and were mostly too high, most of all in the magnets Fe and FeSn, at 1.7 and 2.6 times the measured."}, "notes": ["BoltzTraP2 interpolated the bands from 2601 irreducible k-points. The sums over the Fermi surface are at 300 K, without spin–orbit coupling. The plasma frequency is Drude's, unscreened. All electrons are taken to have one mean free path λ, which isn't calculated. Correlations that make electrons heavier are left out.", "In reality an actinide's 5f bands are much changed by spin–orbit coupling and by correlation, which are left out, so these figures are only a rough guide wherever those bands reach the Fermi level.", "These are the figures of the magnetic order that is given, and can change much with that order.", "The remaining notes are on the crystal's structure and ground state.", "A partly filled 5f shell has several states in r²SCAN, and a calculation can end in one that is up to 0.1 eV per atom above the lowest, with another gap and another ranking of the magnetic orders. In our tests, r²SCAN's volumes for metals with moments on uranium ran from 4% too small to 7% too large.", "DFT can miss strong correlation in the 5f bands of uranium, so the real states at the Fermi level may be quite different.", "Without a U, r²SCAN can turn an insulating oxide or halide with moments into a metal.", "r²SCAN can give a metal moments that are too large, or that the real one lacks, and can choose the wrong order."], "caution": "Some of these results are doubtful; see the notes after them.", "structure": {"origin_choice": 2, "cell": {"a": 4.035, "c": 7.634}, "sites": [["U", "2c", 0.25, 0.25, 0.1618], ["O", "2a", 0.75, 0.25, 0], ["Te", "2c", 0.25, 0.25, 0.6388]], "relaxed_in": "r²SCAN", "starting_structure": "a measured one from the Crystallography Open Database"}, "values": {"plasma_frequency_eV": 0.95, "rms_fermi_velocity_1e5_m_per_s": 1.86, "resistivity_times_mean_free_path_1e-16_ohm_m2": 114, "lowest_plasma_frequency_eV": 0.71, "highest_plasma_frequency_eV": 1.04, "resistivity_times_mean_free_path_along_best_axis_1e-16_ohm_m2": 93.0, "resistivity_times_mean_free_path_along_worst_axis_1e-16_ohm_m2": 205, "spin_polarisation_of_current_percent": 35}, "ground_state": {"method": "r²SCAN", "program": "dft", "energy_above_hull_meV_per_atom": 0, "magnetic_order": "ferromagnetic"}, "notes_on_the_results": {"notes": ["The plasma frequency is 1.04 eV in the ab plane and 0.71 along c, with a root mean square of 0.95.", "The resistivity times λ is 93.0 × 10⁻¹⁶ Ω m² in the ab plane and 205 along c, with a harmonic mean of 114.", "The mean plasma frequency is 0.78 eV for the majority spin and 0.54 eV for the minority spin, which add in squares. In these sums the two spins have 0.17 and 0.04 states per eV and atom, with root-mean-square velocities of 1.69 and 2.49 × 10⁵ m/s. With one relaxation time, the current's spin polarisation is 35%, in favour of the majority spin.", "In this method it has few carriers, whose number rests on a slight overlap of the bands, so these figures are only rough.", "The remaining notes are on the crystal's structure and ground state.", "The ground state's moments on uranium are the spins alone, without the orbital moments that spin–orbit coupling brings. The real moments on uranium, and their order, may be quite different, and in many such metals they vanish.", "Spin–orbit coupling takes the ground state's density of states at the Fermi level from 0.23 to 0.17 per eV per atom."]}, "run_times": {"this_property": ["r²SCAN single point with band energies, 11 runs (6 atoms, 784 k-points, spin-polarised): from 23 s (bands at 72 k-points) to 60 s (bands at 999 k-points) on 16 vCPUs (AMD EPYC), summing to 7.0 min.", "BoltzTraP2, band interpolation and Boltzmann transport, 5 runs (6 atoms, 10 bands): from 4 s (160 irreducible k-points) to 41 s (2,601 irreducible k-points) on 4 vCPUs (AMD EPYC), summing to 64 s.", "Together these used 1.9 vCPU-hours."]}}